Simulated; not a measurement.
{"formula": "Ca2Fe(PO4)2·4H2O", "space_group": "P-1", "property": "orbital make-up of the electronic states", "method": {"name": "r²SCAN+U (U = 2.5 eV on Fe), with Löwdin's projections of the states", "program": "our DFT code", "known_error": "In our tests on eleven compounds of Cr to Ni, VASP's U, which acts on other orbitals than our DFT code's, gave the d states 1 to 9 points more of the valence edge, in one made the lowest empty state another band's, and moved the d states' centre up by up to 0.4 eV and the anion's p down by up to 0.6 in the five where those were compared, while another choice of orbitals often changes a share by 10 to 60% of itself."}, "notes": ["Our DFT code projects the states on free atoms' orbitals, made orthogonal by Löwdin's method, and our own script averages over energy, so counts and shares are approximate.", "A shell's centre is the mean energy of the middle 80% of its filled states, over all its element's atoms, and its marks are the means around their 10% and 90% points. Its count includes its share of the bonds, so a formally empty shell has one too.", "What a shell has below the lowest energy that is counted, as in the 2s bands of N, O and F, is left out, so its count can be short.", "Energies are from the valence-band top, and states are counted down to −12 eV. A shell may have gaps between its marks, so its centre is a mean and needn't be a level. Weight in a distant band can pull a mark far out, and the centre too.", "The U lowers the filled states of the shell that it acts on and raises the empty ones, so these figures depend on its size.", "The shares of the highest filled and the lowest empty state are means over any states that are degenerate with them. Those within 0.3 eV can differ, since a flatter band nearby can outweigh that state.", "The rest of the states lies in shells that aren't named, such as most elements' outer s, or in no orbital, as between the atoms. Most metals' empty p shells aren't projected on, so their neighbours' counts and shares take in part of that weight.", "The empty d shell of Ca is projected on for the shares, and not for the counts.", "The d shell of Ca is wide enough to take in part of the neighbours' states, so its weight in the filled states can be too high.", "The remaining notes are on the crystal's structure and ground state.", "In our tests on oxides, the gap in r²SCAN with a U missed measured ones by 0.5 eV on average, and was about as often too wide as too narrow.", "r²SCAN+U can choose the wrong magnetic order, or give one to a crystal that really has none."], "caution": "The crystal's structure or ground state is in some doubt; see the notes after the results.", "values": {"filled_shells": {"Fe 3d": {"electrons_per_atom": 6.2, "centre_eV": -2.98, "lower_mark_eV": -5.8, "upper_mark_eV": -0.1}, "H 1s": {"electrons_per_atom": 0.4, "centre_eV": -8.47, "lower_mark_eV": -9.5, "upper_mark_eV": -5.8}, "P 3p": {"electrons_per_atom": 1.0, "centre_eV": -6.16, "lower_mark_eV": -7.2, "upper_mark_eV": -4.2}, "O 2p": {"electrons_per_atom": 5.1, "centre_eV": -4.48, "lower_mark_eV": -8.2, "upper_mark_eV": -2.0}}, "shares_within_0.3_eV_of_the_valence_band_top_percent": {"Fe 3d": 96, "O 2p": 3, "the rest": 1}, "shares_within_0.3_eV_of_the_conduction_band_bottom_percent": {"Fe 3d": 94, "O 2p": 2, "Ca 3d": 1, "the rest": 2}, "shares_of_the_highest_filled_state_percent": {"Fe 3d": 96, "O 2p": 3, "the rest": 1}, "shares_of_the_lowest_empty_state_percent": {"Fe 3d": 95, "Ca 3d": 1, "O 2p": 1, "the rest": 2}, "other_spins_edge_below_the_valence_band_top_eV": 0.98, "other_spins_edge_above_the_conduction_band_bottom_eV": 0.33, "top_and_bottom_have_opposite_spins": false}, "structure": {"cell": {"a": 5.889, "b": 6.42, "c": 6.829, "alpha": 70.37, "beta": 78.31, "gamma": 75.53}, "sites": [["Ca", "2i", 0.294, 0.3395, 0.2098], ["Fe", "1a", 0, 0, 0], ["H", "2i", 0.1795, 0.8574, 0.3761], ["H", "2i", 0.2335, 0.8275, 0.7097], ["H", "2i", 0.3225, 0.0572, 0.6758], ["H", "2i", 0.3739, 0.8353, 0.1937], ["P", "2i", 0.2267, 0.4367, 0.717], ["O", "2i", 0.0224, 0.3307, 0.873], ["O", "2i", 0.1141, 0.6874, 0.6248], ["O", "2i", 0.2396, 0.9472, 0.2337], ["O", "2i", 0.3105, 0.9044, 0.7771], ["O", "2i", 0.32, 0.3167, 0.5497], ["O", "2i", 0.4255, 0.4086, 0.847]], "relaxed_in": "r²SCAN+U (U = 2.5 eV on Fe)", "starting_structure": "a measured one from the Crystallography Open Database"}, "ground_state": {"method": "r²SCAN+U", "program": "our DFT code", "energy_above_hull_meV_per_atom": 0, "magnetic_order": "ferromagnetic", "kind_of_order_is_decided_in_this_method": false}, "notes_on_the_results": {"notes": ["The remaining notes are on the crystal's structure and ground state.", "The magnetic order is undecided, since the lowest states are too close to rank with confidence.", "The electrons with a U may settle in several states, and this is the lowest that a search found in this cell."]}, "run_times": {"this_property": ["Our DFT code, r²SCAN+U single point with density of states, 2 runs (25 atoms, 100 k-points, 900-point k-mesh for the density of states, spin-polarised): 95 s to 1.9 min each on 16 vCPUs (AMD EPYC).", "Of these, the runs added for the analysis of the shells (methods run: r²SCAN+U) used 25 vCPU-minutes.", "Of these, the runs added for the analysis of the band edges (methods run: r²SCAN+U) used 31 vCPU-minutes.", "A calculation may also rest on runs that weren't added for it."]}}